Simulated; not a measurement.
{"formula": "Zr5CN4", "space_group": "R-3m", "property": "electron–phonon coupling and superconductivity", "method": {"name": "Harmonic phonons and their coupling to the electrons by linear response in r²SCAN, without spin–orbit coupling, and then the isotropic Eliashberg equations, with an assumed μ* of 0.13, the conventional value (arXiv:cond-mat/9604124), which we take at the phonons' root mean square energy", "program": "dft", "known_error": "In our tests on 39 superconductors it gave 0.3 to 5.5 times the measured transition temperature, and typically 1.3 times, on 20 its λ was typically 1.5 times the value inferred from experiment, and a few metals that hardly superconduct, or don't, got transitions of up to 12 K."}, "notes": ["The mesh of phonons stands for a supercell 13 Å wide. The electrons' smearing of 0.4 eV, with which the phonons were calculated, can hide a weak charge-density wave. For the sums over the Fermi surface, the phonons and their coupling were interpolated onto a much denser mesh.", "Our own script gets the gap at 0 K, which is Δ and not 2Δ, from the isotropic transition by Mitrović's fit, the coherence length from that gap, and the penetration depth from λ and the plasma energy, as means over directions for a crystal without defects.", "The remaining notes are on the crystal's structure and ground state.", "Another structure of this formula, one from Alexandria in space group I4/m, lies 13 meV per atom below the crystal."], "values": {"electron_phonon_coupling_lambda": 0.72, "lambda_by_the_element_that_moves": {"Zr": 0.45, "C": 0.03, "N": 0.23}, "three_lowest_branches_share_of_lambda_percent": 19, "most_strongly_coupled_share_of_the_zone_that_gives_half_of_lambda_percent": 45, "superconducting_temperature_K": 9.5, "superconducting_temperature_at_other_mu_star_K": {"0.10": 13, "0.16": 6.8}, "superconducting_temperature_anisotropic_K": 10, "superconducting_temperature_by_mcmillans_formula_K": 10, "superconducting_temperature_by_allen_and_dynes_formula_K": 11, "superconducting_gap_meV": 1.5, "gap_spread_percent": 41, "london_penetration_depth_nm": 36, "coherence_length_nm": 74, "sommerfeld_coefficient_with_phonon_enhancement_mJ_per_K2_per_mol_of_formula_units": 12, "states_of_both_spins_at_fermi_level_per_eV_per_atom": 0.3, "plasma_energy_eV": 7.1, "root_mean_square_fermi_speed_1e6_m_per_s": 0.9, "coupling_weighted_logarithmic_mean_phonon_energy_meV": 31, "coupling_weighted_root_mean_square_phonon_energy_meV": 40, "lambda_times_mean_square_phonon_energy_meV2": 1200, "phonon_energy_below_which_half_of_lambda_lies_meV": 26, "highest_phonon_energy_meV": 78}, "structure": {"cell": {"a": 3.266, "c": 39.857}, "sites": [["Zr", "3a", 0, 0, 0], ["Zr", "6c", 0, 0, 0.1998], ["Zr", "6c", 0, 0, 0.3992], ["C", "3b", 0, 0, 0.5], ["N", "6c", 0, 0, 0.0984], ["N", "6c", 0, 0, 0.2999]], "relaxed_in": "r²SCAN", "starting_structure": "a calculated one, made by putting other elements into a structure from the Materials Project or the Crystallography Open Database and relaxing it with the learned potential PET-OMat"}, "ground_state": {"method": "r²SCAN", "program": "dft", "energy_above_hull_meV_per_atom": 16, "magnetic_order": "none"}, "notes_on_the_results": {"notes": ["The anisotropic transition temperature is from equations that let the gap vary over the Fermi surface, and follow the density of states away from the Fermi level. At a quarter of that temperature, the middle 90% of the states at the Fermi level have gaps of 1.17 to 1.81 meV, a spread of 41% of their mean.", "With an eighth of the points on the mesh for the Fermi surface, λ comes out within 1%, and the transition 0.1 K lower. The full mesh's density of states is within 3% of the converged one. The phonons' own mesh wasn't refined. At q = (0, 0, 1.5) and q = (0.5, 0, 0.5) in the reciprocal axes of the cell that is given, where a distortion would double the primitive cell, the phonons are merely interpolated, so an instability there could be missed."]}, "run_times": {"this_property": ["r²SCAN single point, 2 runs (10 atoms): 5 s (100 k-points) and 13 s (675 k-points) on 4 vCPUs (AMD EPYC).", "r²SCAN relaxation (10 atoms, 361 k-points, 4 steps): 7 s on 16 vCPUs (AMD EPYC).", "r²SCAN DFPT electron–phonon coupling with its ground state, Boltzmann resistivity and Eliashberg equations (10 atoms, 432 k-points, 16-point q-mesh, 8,192-point fine k- and q-mesh): 32 min on 60 vCPUs (Intel Xeon).", "Together these used 32 vCPU-hours."]}}